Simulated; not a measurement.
{"formula": "Sr6NiGa", "space_group": "Amm2", "property": "plasma frequency and Fermi velocity", "method": {"name": "r²SCAN", "program": "The DFT code and BoltzTraP2 26.3.1", "known_error": "In our tests on 28 metals, its plasma frequencies missed the measured ones by 13% in the median and were mostly too high, most of all in the magnets Fe and FeSn, at 1.7 and 2.6 times the measured."}, "notes": ["BoltzTraP2 interpolated the bands from 1683 irreducible k-points. The sums over the Fermi surface are at 300 K, without spin–orbit coupling, averaged over magnetic domains. The plasma frequency is Drude's, unscreened. All electrons are taken to have one mean free path λ, which isn't calculated. Correlations that make electrons heavier are left out.", "These are the figures of the magnetic order that is given, and can change much with that order.", "The remaining notes are on the crystal's structure and ground state.", "r²SCAN can give a metal moments that are too large, or that the real one lacks, and can choose the wrong order."], "caution": "The crystal's structure or ground state is in some doubt; see the notes after the results.", "structure": {"cell": {"a": 4.201, "b": 12.111, "c": 13.516}, "sites": [["Sr", "2a", 0, 0, 0], ["Sr", "2b", 0.5, 0, 0.2684], ["Sr", "4d", 0, 0.2121, 0.7993], ["Sr", "4e", 0.5, 0.159, 0.5575], ["Ni", "2a", 0, 0, 0.6908], ["Ga", "2b", 0.5, 0, 0.7716]], "relaxed_in": "r²SCAN", "starting_structure": "a calculated one from the Alexandria database"}, "values": {"plasma_frequency_eV": 1.55, "rms_fermi_velocity_1e5_m_per_s": 2.3, "resistivity_times_mean_free_path_1e-16_ohm_m2": 52.6, "lowest_plasma_frequency_eV": 1.09, "highest_plasma_frequency_eV": 1.98, "resistivity_times_mean_free_path_along_best_axis_1e-16_ohm_m2": 36.7, "resistivity_times_mean_free_path_along_worst_axis_1e-16_ohm_m2": 87.2}, "ground_state": {"method": "r²SCAN", "program": "dft", "energy_above_hull_meV_per_atom": 84, "magnetic_order": "antiferromagnetic"}, "notes_on_the_results": {"notes": ["The plasma frequency is 1.98 eV along a, 1.46 along b and 1.09 along c, with a root mean square of 1.55. On their own k-mesh, these sums have 0.75 states per eV and atom at the Fermi level.", "The resistivity times λ is 36.7 × 10⁻¹⁶ Ω m² along a, 54.6 along b and 87.2 along c, with a harmonic mean of 52.6.", "The remaining notes are on the crystal's structure and ground state.", "In its magnetic order, a distortion shifts atoms by up to 0.02 Å, which is averaged out in the structure that is given."]}, "run_times": {"this_property": ["r²SCAN single point with band energies, 11 runs (16 atoms, 128 k-points, spin-polarised): from 2.6 min (bands at 39 k-points) to 6.0 min (bands at 561 k-points) on 16 vCPUs (AMD EPYC), summing to 47 min.", "BoltzTraP2, band interpolation and Boltzmann transport, 5 runs (16 atoms, 22 bands): from 3 s (39 irreducible k-points) to 18 s (1,683 irreducible k-points) on 4 vCPUs (AMD EPYC), summing to 35 s.", "Together these used 12 vCPU-hours."]}}